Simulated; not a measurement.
{"formula": "ScRhSi3", "space_group": "Cmmm", "property": "electric field gradients and quadrupole couplings", "method": {"name": "r²SCAN", "program": "dft", "known_error": "In our tests on 74 crystals, 83 quadrupole couplings of various elements lay typically 10% from the measured ones, and within 25% four times in five, though small ones can be far off."}, "notes": ["The gradients are for atoms at rest. Vzz is the tensor's principal value of largest size. A coupling is the size of eQVzz/h, for the isotope's tabulated quadrupole moment Q (Stone, IAEA, INDC(NDS)-0833, 2021). A site's number counts its element's sites in the structure's order."], "caution": "Some of these results are doubtful; see the notes after them.", "structure": {"cell": {"a": 3.936, "b": 21.507, "c": 3.898}, "sites": [["Sc", "4i", 0, 0.1726, 0], ["Rh", "4j", 0, 0.3874, 0.5], ["Si", "4i", 0, 0.4459, 0], ["Si", "4j", 0, 0.0544, 0.5], ["Si", "4j", 0, 0.2807, 0.5]], "relaxed_in": "r²SCAN", "starting_structure": "a calculated one from the Alexandria database"}, "values": {"sites": {"Sc": {"Vzz_1e21_V_per_m2": 1.8, "asymmetry": 0.18, "Vzz_axis": "along b", "isotope": "45Sc", "quadrupole_coupling_size_MHz": 9.56, "highest_NQR_line_MHz": 2.04}, "Rh": {"Vzz_1e21_V_per_m2": -6.05, "asymmetry": 0.28}, "Si1": {"Vzz_1e21_V_per_m2": 6.11, "asymmetry": 0.36}, "Si2": {"Vzz_1e21_V_per_m2": 5.84, "asymmetry": 0.31}, "Si3": {"Vzz_1e21_V_per_m2": -3.0, "asymmetry": 0.53}}}, "ground_state": {"method": "r²SCAN", "program": "dft", "energy_above_hull_meV_per_atom": 83, "magnetic_order": "none"}, "notes_on_the_results": {"notes": ["At Rh, Si1, Si2 and Si3, a coarser mesh of k-points may change the gradient by up to a quarter, or by 0.04 × 10²¹ V/m² where it is small."]}, "run_times": {"this_property": ["r²SCAN single point with electric field gradients, 2 runs (10 atoms): 9 s (1,152 k-points) and 26 s (2,520 k-points) on 16 vCPUs."]}}